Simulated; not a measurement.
{"formula": "Y3CuGeSe7", "space_group": "P6_3", "property": "point defect", "of": {"defect": "Mg on Cu's site"}, "method": {"name": "HSE06 supercell at one k-point, with the atoms held where r²SCAN left them after a search in PBEsol, and corrected for its size", "program": "VASP 6.6.1, with our DFT code for the band gap and the permittivities, and pydefect 0.10.1 for the correction"}, "notes": ["Charges from +1 to −1 were calculated, in a supercell of 48 atoms whose images lie 10.3 Å apart. There, at one mean-value k-point, away from Γ, VASP relaxed ten defect structures with PBEsol, and then, with r²SCAN, the best at each charge that the defect held. A relaxation stops, often at its first step in the second functional, once it is predicted to gain under 4 meV more in the first or 8 meV in the second, and that gain is counted. One that runs out of steps may have up to 50 meV left. The size correction (after Kumagai and Oba) uses a static permittivity of 16.2 to 16.9 by axis.", "Only the nearest neighbours are listed, so longer bonds may be left out.", "A shallow level's depth isn't the hybrid's own, since the model takes its mass and permittivity from the study in r²SCAN.", "The remaining notes are on the crystal's structure and ground state.", "r²SCAN puts Cu's and Ag's filled d levels too high, so such a compound's gap is typically 0.6 to 1.1 eV too narrow, and can close."], "caution": "Some of these results are doubtful; see the notes after them.", "structure": {"cell": {"a": 10.267, "c": 6.18}, "sites": [["Y", "6c", 0.1406, 0.3573, 0], ["Cu", "2a", 0, 0, 0.4282], ["Ge", "2b", "1/3", "2/3", 0.5832], ["Se", "2b", "1/3", "2/3", 0.2038], ["Se", "6c", 0.0938, 0.5724, 0.7456], ["Se", "6c", 0.1064, 0.2615, 0.4491]], "relaxed_in": "r²SCAN", "starting_structure": "a calculated one from the Materials Project"}, "values": {"host_band_gap_eV": 2.06, "stable_charges": [1, 0], "transition_levels": [{"charges": "+1/0", "above_valence_band_eV": 2.04, "below_conduction_band_eV": 0.02, "kind": "shallow donor"}]}, "ground_state": {"method": "r²SCAN", "program": "our DFT code", "energy_above_hull_meV_per_atom": 9, "magnetic_order": "none"}, "notes_on_the_results": {"notes": ["VASP then ran HSE06 on two of the defect's structures and on the perfect cell, with the atoms held. Those are the states that were stable in r²SCAN or might become so, and the hybrid hasn't tested any other charge. The valence-band top is the perfect cell's highest level, moved by r²SCAN's step from its k-point to the true top, and the gap of 2.1 eV is HSE06's by our DFT code.", "As the Fermi level rises through the gap, the defect's charge goes from +1 to 0. (+1/0) is shallow: no deeper state of its electron was found, and a hydrogen-like model with a calculated band mass of 0.48 free-electron masses binds it by roughly 0.024 eV. No negative state was found to be stable in the gap.", "Counting from the valence-band top, the study from r²SCAN's energies, in the same gap, has (+1/0) shallow, about 0.024 eV from the conduction-band bottom by a hydrogen-like model.", "At a charge of +1, it has 6 Se at 2.55 to 3.02 Å and 1 Cu at 2.61 Å, where Cu had 3 Se at 2.34 Å, and lies 1.1 Å off the site.", "In HSE06 some of the charge is in a band at a charge of 0, so that state is left out.", "At a charge of −1 the extra electrons spread widely from each of the search's usual starting structures that settled in PBEsol, whose conduction band lies too low. So four distorted starting structures were relaxed again at a k-point where that band lies 0.28 eV higher. None gave a settled structure with those electrons localised in the gap. A DX centre isn't ruled out.", "These further numbers aren't settled. A state at a charge of 0 isn't counted, since some of the charge is in a band. If it is counted, then by HSE06's own states, at +1 and 0, (+1/0) lies 0.07 eV below the conduction-band bottom. The energy of so spread an electron depends on the cell. At its one k-point, the perfect crystal's lowest empty level lies 0.23 eV above the conduction-band bottom, and the electron gains up to 0.12 eV by exchange with itself."], "on_the_method": {"known_error": "Twenty donors' levels were 0.13 eV from measured ones on average, but the eight deeper than 0.1 eV were 0.3 off and the worst 1.2."}}, "run_times": {"this_property": ["Our DFT code, r²SCAN single point (24 atoms, 36 k-points): 33 s on 4 vCPUs (AMD EPYC).", "Our DFT code, HSE06 single point with band energies (24 atoms, 45 k-points, bands at 2 k-points): 3.8 min on 32 vCPUs (AMD EPYC).", "Our DFT code, r²SCAN single point with band energies (24 atoms, 45 k-points, bands at 4 k-points): 33 s on 4 vCPUs (AMD EPYC).", "Our DFT code, r²SCAN DFPT Γ-point phonons, permittivity and Born charges with their ground state (24 atoms, 45 k-points, further k-points of its own for the field's response): 3.3 min on 16 vCPUs (AMD EPYC).", "pydefect, finite-size charge corrections, 11 runs: 2 to 3 s each on 4 vCPUs, summing to 23 s.", "Its runs, timed or not, include those on the perfect crystal, and the semilocal search for the defect's structures."]}}